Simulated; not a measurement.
{"formula": "SrTeO3·H2O", "space_group": "P2_1/c", "property": "surface energy and band edges", "of": {"face": "(0 1 0)", "termination": "O, with Te at 0.91 Å beneath it as cut"}, "method": {"name": "r²SCAN+rVV10 on a slab, with HSE06 for the band edges that are marked so", "program": "dft", "known_error": "In our tests on ten faces, ionisation energies were on average 0.4 eV off in HSE06 and 0.8 in r²SCAN, and up to 1.1 and 1.7 too low (MgO), and seven faces' affinities 0.3 and 0.4 eV off on average, and up to 0.9 and 1.2; the surface energy is untested."}, "notes": ["The band edges are the crystal's own, and leave out the face's states in the gap.", "Layers, chains or molecules can stay where the learned potential left them, with forces under the limit, so the outer atoms' moves are unsure.", "The cut isn't flat, but goes round some atoms.", "The cut breaks 9.9 Sr–O (2.52 to 2.61 Å) bonds per nm², for the two new faces together.", "The slab is bare and stoichiometric. A learned potential (PET-OMat) chose its cut and starting positions, from which r²SCAN+rVV10 relaxed it, with its middle held. A reconstruction may have been missed.", "The values leave out spin–orbit coupling.", "The remaining notes are on the crystal's structure and ground state.", "The gap in r²SCAN+rVV10 is typically 20 to 30% too narrow, by our tests."], "structure": {"cell": {"a": 7.647, "b": 7.13, "c": 8.286, "beta": 107.27}, "sites": [["Sr", "4e", 0.1028, 0.143, 0.3361], ["H", "4e", 0.3039, 0.053, 0.709], ["H", "4e", 0.4913, 0.0817, 0.6688], ["Te", "4e", 0.2909, 0.6801, 0.5076], ["O", "4e", 0.0669, 0.6924, 0.9493], ["O", "4e", 0.2002, 0.0187, 0.8571], ["O", "4e", 0.2801, 0.5806, 0.7135], ["O", "4e", 0.357, 0.0832, 0.616]], "relaxed_in": "r²SCAN+rVV10", "starting_structure": "a calculated one from the Materials Project", "slab": {"atoms": 96, "thickness_A": 21.4, "surface_cell": {"a": 7.65, "b": 8.29, "gamma": 107.3}}}, "values": {"surface_energy_J_per_m2": 0.66, "ionisation_energy_eV": 6.65, "electron_affinity_eV": 2.37, "ionisation_energy_hse06_eV": 7.24, "electron_affinity_hse06_eV": 2.03, "gap_at_face_eV": 4.09, "filled_surface_states_above_valence_top_eV": 0.2, "tensile_surface_stress_averaged_over_directions_N_per_m": 0.5, "outer_atoms_move_out_from_slab_middle_A": {"O": 0.05}}, "ground_state": {"method": "r²SCAN+rVV10", "program": "dft", "energy_above_hull_meV_per_atom": 0, "magnetic_order": "none"}, "run_times": {"this_property": ["The learned potential PET-OMat, first guess at the structure, which DFT may not use (32 atoms): 19 s on 4 vCPUs (AMD EPYC).", "The learned potential PET-OMat, screening and relaxations of candidate slabs, 3 runs (at most 128 atoms): from 3.8 min (1 face) to 14 min (14 faces) on 16 vCPUs, summing to 23 min.", "r²SCAN+rVV10 relaxation in a fixed cell, 6 runs (cell with vacuum): from 35 s (96 atoms, 6 k-points, 5 steps) to 3.8 min (96 atoms, 4 k-points, 18 steps) on 16 vCPUs (Intel Xeon), summing to 9.5 min.", "r²SCAN+rVV10 single point, 12 runs: from 9 s (32 atoms, 36 k-points) to 78 s (96 atoms, 9 k-points, cell with vacuum) on 16 vCPUs (Intel Xeon), summing to 6.7 min.", "r²SCAN+rVV10 single point with band energies, 4 runs: from 10 s (32 atoms, 3×3×3 k-mesh, bands at 1 k-point) to 3.6 min (128 atoms, 6 k-points, bands at 17 k-points, cell with vacuum) on 16 vCPUs (Intel Xeon), summing to 7.8 min.", "r²SCAN+rVV10 single point with band energies (32 atoms, 18 k-points, bands at 1 k-point): 19 s on 4 vCPUs (Intel Xeon).", "HSE06 single point, 4 runs: from 19 s (32 atoms, 18 k-points) to 3.1 min (96 atoms, 4 k-points, cell with vacuum) on 16 vCPUs, summing to 6.0 min.", "Together these used 14 vCPU-hours.", "These runs were for 3 cuts of its faces together."]}}